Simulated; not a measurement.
{"formula": "Nb8V2Mo", "space_group": "C2/m", "property": "relaxed structure and formation energy", "method": {"name": "r²SCAN", "program": "dft", "known_error": "On magnetic metals in our tests, it missed measured formation enthalpies by 0.08 eV per atom and volumes by 2% on average. Its competing phases and elements may have used any of our builds. Put on one zero, their energies agreed within 0.13 meV per atom in nine of ten, but about one magnetic run in fifty ended in another state."}, "notes": ["A learned potential took the relaxation's first steps, and DFT finished it. No distortion of lower symmetry was looked for, except any that an order of spins or orbitals brings, so the crystal may be unstable against one.", "The hull is built from a list of measured and predicted phases of these elements, in the same method. Most of those were relaxed by a learned potential and then loosely by DFT, which in a few left the potential's cell as it was.", "In our tests the cohesive energies of 22 transition metals missed by 0.4 eV per atom on average, and a compound carries its elements' errors in proportion.", "The states at the Fermi level are averaged over about 0.1 eV.", "A label such as Nb1 counts that element's sites, in the structure's order.", "The formation energy is relative to bcc Nb, bcc V and bcc Mo.", "Our list of phases has no other structure of this formula, so none was compared.", "A non-collinear magnetic order, of which none was calculated, may be lower.", "r²SCAN can give a metal moments that are too large, or that the real one lacks, and can choose the wrong order."], "values": {"formation_energy_eV_per_atom": -0.001, "energy_above_hull_meV_per_atom": 45, "cohesive_energy_eV_per_atom": 6.04, "band_gap_eV": 0.0, "states_at_fermi_level_per_eV_per_atom": 1.06, "unenhanced_sommerfeld_coefficient_mJ_per_K2_per_mol_of_atoms": 2.49, "density_g_per_cm3": 8.31, "volume_Å3_per_atom": 17.1, "magnetic_order": "antiferromagnetic", "kind_of_order_is_decided_in_this_method": true, "net_moment_μB_per_formula_unit": 0.0, "dimensions_of_bonding": 3, "is_polar": false, "nearest_neighbours_Å": {"Nb–Nb": 2.75, "V–V": 2.76, "Nb–Mo": 2.77}, "neighbours": {"Nb1": "9 Nb at 2.75 to 3.26 Å, 3 V (1 at 2.79 and 2 at 3.23 Å) and 2 Mo at 2.81 and 3.32 Å", "Nb2": "9 Nb (4 at 2.77 to 2.84 and 5 at 3.22 to 3.25 Å), 4 V (2 at 2.78, 1 at 2.88 and 1 at 3.20 Å) and 1 Mo at 2.85 Å", "Nb3": "8 Nb (7 at 2.75 to 2.88 and 1 at 3.29 Å), 4 V (1 at 2.77, 2 at 3.21 and 1 at 3.28 Å) and 2 Mo at 3.28 Å", "Nb4": "2 Mo at 2.77 Å, 1 V at 2.84 Å and 11 Nb at 2.84 to 3.29 Å", "V": "2 V at 2.76 Å and 12 Nb at 2.77 to 3.28 Å", "Mo": "14 Nb (8 at 2.77 to 2.85 and 6 at 3.28 to 3.32 Å)"}, "lowest_mixture_of_other_formulas": [{"formula": "Nb", "share_of_atoms": 0.545}, {"formula": "Nb2V3Mo", "space_group": "R-3m", "share_of_atoms": 0.364, "formation_energy_eV_per_atom": -0.1, "structure_is_from": "Alexandria"}, {"formula": "Nb2Mo", "space_group": "I4/mmm", "share_of_atoms": 0.091, "formation_energy_eV_per_atom": -0.1, "structure_is_from": "Alexandria"}], "energy_above_that_mixture_meV_per_atom": 45}, "structure": {"cell": {"a": 15.352, "b": 4.527, "c": 5.415, "beta": 89.65}, "sites": [["Nb", "4i", 0.0931, 0, 0.4443], ["Nb", "4i", 0.1824, 0, 0.903], ["Nb", "4i", 0.36, 0, 0.814], ["Nb", "4i", 0.4543, 0, 0.2664], ["V", "4i", 0.2727, 0, 0.3684], ["Mo", "2a", 0, 0, 0]], "relaxed_in": "r²SCAN", "before_relaxation": {"source": "a calculated one from the Alexandria database", "space_group": "C2/m", "cell": {"a": 15.19, "b": 4.601, "c": 5.427, "beta": 90.01}, "sites": [["Nb", "4i", 0.0936, 0, 0.4498], ["Nb", "4i", 0.1828, 0, 0.9058], ["Nb", "4i", 0.3591, 0, 0.8087], ["Nb", "4i", 0.4531, 0, 0.2647], ["V", "4i", 0.2706, 0, 0.3733], ["Mo", "2a", 0, 0, 0]]}}, "run_times": {"relaxation_and_ground_state": ["The learned potential PET-OMat, first guess at the structure, which DFT may not use (11 atoms): 7 s on 4 vCPUs (Intel Xeon).", "r²SCAN single point, 2 runs (11 atoms): 14 s (192 k-points, light settings) and 15 s (60 k-points, spin-polarised) on 4 vCPUs (AMD EPYC).", "r²SCAN single point, 18 runs (spin-polarised): from 8 s (11 atoms, 192 k-points, light settings) to 50 s (22 atoms, 288 k-points) on 16 vCPUs (AMD EPYC), summing to 7.3 min.", "r²SCAN relaxation, 3 runs (spin-polarised): from 25 s (11 atoms, 216 k-points, 6 steps) to 79 s (22 atoms, 288 k-points, 5 steps) on 16 vCPUs (AMD EPYC), summing to 2.4 min.", "r²SCAN single point with band energies (22 atoms, 288 k-points, bands at 194 k-points, spin-polarised): 98 s on 16 vCPUs (AMD EPYC).", "Together these used 3.1 vCPU-hours."]}}